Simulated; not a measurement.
{"formula": "MgNb4O10", "space_group": "P1", "property": "Seebeck coefficient against doping and temperature", "of": {"carriers": "electrons"}, "method": {"name": "Boltzmann equation at a constant relaxation time, on r²SCAN's bands with spin–orbit coupling", "program": "The DFT code and BoltzTraP2 26.3.1", "known_error": "In our tests on 18 doped crystals with gaps under 1 eV in r²SCAN, it missed 76 measured coefficients by 24 μV/K in the median, and nine in ten by under 100."}, "notes": ["BoltzTraP2 interpolated the bands from 394 k-points that symmetry leaves distinct, and misses further points near the edges by about 1 meV.", "The undoped values hang on the gap, and the coefficient above all on the assumption that electrons and holes have the same relaxation time. At 300 K they hold only for a perfect crystal, since a real one's defects can outnumber so few carriers. At 300 K the coefficient can be tens of μV/K off, since the sums count no state over 18 kT from the Fermi level.", "Each mass is that of one parabolic band with as many electrons and the same conductivity or Seebeck coefficient. Those are of the electrons alone, and count the undoped crystal's own among them.", "The values without an axis are for grains of all orientations side by side. In so low a symmetry the axes are the conductivity's principal ones, which are found anew at each doping and temperature.", "While one sign of carrier conducts, the coefficient depends on how the relaxation time changes with energy, and not on its length. The second set of values has scattering in proportion to the density of states, which in doped crystals missed measurements by more, nearly always falling short, and sometimes had the wrong sign.", "The highest power factor is sought among the dopings of 10¹⁷ to 10²¹ per cm³ that give the coefficient the carriers' own sign, and leave the Fermi level within 0.5 eV of the gap.", "Doping only moves the Fermi level in the static crystal's bands, which is crude at 10²¹ per cm³. Phonon drag and polarons are left out, and whether the crystal can be so doped or so heated isn't calculated."], "caution": "Some of these results are doubtful; see the notes after them.", "structure": {"cell": {"a": 5.039, "b": 5.611, "c": 6.912, "alpha": 76.69, "beta": 69.39, "gamma": 89.98}, "sites": [["Mg", "1a", 0, 0, 0], ["Nb", "1a", 0.1622, 0.4451, 0.622], ["Nb", "1a", 0.3569, 0.8457, 0.2815], ["Nb", "1a", 0.6344, 0.9206, 0.6842], ["Nb", "1a", 0.8945, 0.3805, 0.2152], ["O", "1a", 0.0092, 0.7988, 0.5482], ["O", "1a", 0.1009, 0.6856, 0.152], ["O", "1a", 0.1836, 0.1492, 0.1722], ["O", "1a", 0.3173, 0.1258, 0.7225], ["O", "1a", 0.4191, 0.6434, 0.7139], ["O", "1a", 0.5061, 0.4953, 0.3418], ["O", "1a", 0.6364, 0.0183, 0.3372], ["O", "1a", 0.6566, 0.893, 0.9549], ["O", "1a", 0.8968, 0.2857, 0.5336], ["O", "1a", 0.8963, 0.3755, 0.9439]], "relaxed_in": "r²SCAN", "starting_structure": "a calculated one from the Materials Project"}, "values": {"net_doping_per_cm3": [1e+18, 1e+19, 1e+20, 1e+21], "seebeck_coefficient_microvolt_per_K": {"300 K": [-604, -406, -215, -62], "600 K": [-304, -455, -291, -111], "900 K": [-190, -234, -308, -147]}, "seebeck_coefficient_with_scattering_by_density_of_states_microvolt_per_K": {"300 K": [-544, -348, -168, -39], "600 K": [-437, -426, -246, -72], "900 K": [-295, -308, -276, -101]}, "seebeck_coefficient_by_axis_microvolt_per_K": {"best conducting": {"300 K": [-608, -410, -219, -67], "600 K": [-412, -479, -297, -117], "900 K": [-340, -356, -327, -150]}, "second": {"300 K": [-602, -405, -213, -56], "600 K": [-222, -429, -285, -100], "900 K": [-53, -111, -279, -132]}, "third": {"300 K": [-574, -377, -186, -47], "600 K": [-21, -390, -274, -126], "900 K": [-36, -97, -312, -216]}}, "conductivity_over_relaxation_time_1e18_per_ohm_m_s": {"300 K": [0.023, 0.23, 2.3, 19], "600 K": [0.077, 0.22, 2.0, 17], "900 K": [0.65, 0.71, 1.9, 15]}, "conductivity_over_relaxation_time_by_axis_1e18_per_ohm_m_s": {"best conducting": {"300 K": [0.038, 0.38, 3.8, 34], "600 K": [0.11, 0.37, 3.4, 31], "900 K": [0.94, 1.1, 3.2, 27]}, "second": {"300 K": [0.028, 0.28, 2.7, 22], "600 K": [0.1, 0.26, 2.3, 19], "900 K": [0.9, 0.94, 2.1, 16]}, "third": {"300 K": [0.0037, 0.036, 0.33, 1.9], "600 K": [0.014, 0.029, 0.24, 1.8], "900 K": [0.11, 0.12, 0.24, 2.0]}}, "undoped_seebeck_coefficient_microvolt_per_K": {"300 K": -320, "600 K": -219, "900 K": -184}, "undoped_seebeck_coefficient_with_scattering_by_density_of_states_microvolt_per_K": {"300 K": -692, "600 K": -406, "900 K": -293}, "undoped_seebeck_coefficient_by_axis_microvolt_per_K": {"best conducting": {"300 K": -165, "600 K": -116, "900 K": -337}, "second": {"300 K": -654, "600 K": -376, "900 K": -47}, "third": {"300 K": 279, "600 K": 83, "900 K": -29}}, "undoped_conductivity_over_relaxation_time_1e18_per_ohm_m_s": {"300 K": 0.00013, "600 K": 0.07, "900 K": 0.65}, "undoped_conductivity_over_relaxation_time_by_axis_1e18_per_ohm_m_s": {"best conducting": {"300 K": 0.0002, "600 K": 0.1, "900 K": 0.92}, "second": {"300 K": 0.00016, "600 K": 0.094, "900 K": 0.9}, "third": {"300 K": 3.6e-05, "600 K": 0.014, "900 K": 0.11}}, "undoped_carriers_of_each_sign_per_cm3": {"300 K": 3700000000000000.0, "600 K": 2.4e+18, "900 K": 2.7e+19}, "fermi_level_above_the_conduction_band_bottom_eV": {"300 K": [-0.11, -0.05, 0.01, 0.14], "600 K": [-0.23, -0.17, -0.04, 0.12], "900 K": [-0.23, -0.22, -0.12, 0.09]}, "conductivity_mass_in_electron_masses": {"300 K": [1.2, 1.2, 1.2, 1.5], "600 K": [1.4, 1.4, 1.4, 1.6], "900 K": [1.6, 1.6, 1.6, 1.9]}, "seebeck_mass_in_electron_masses": {"300 K": [2.4, 2.4, 2.4, 2.1], "600 K": [2.2, 2.2, 2.2, 2.0], "900 K": [2.1, 2.1, 2.1, 2.0]}, "highest_power_factor_over_relaxation_time_1e10_W_per_m_K2_s": {"300 K": 12, "600 K": 25, "900 K": 33}, "doping_at_that_power_factor_per_cm3": {"300 K": 2e+20, "600 K": 5e+20, "900 K": 7e+20}, "seebeck_coefficient_at_that_power_factor_microvolt_per_K": {"300 K": -149, "600 K": -167, "900 K": -173}, "gap_of_these_bands_eV": 0.55}, "ground_state": {"method": "r²SCAN", "program": "dft", "energy_above_hull_meV_per_atom": 73, "magnetic_order": "none"}, "notes_on_the_results": {"notes": ["The undoped crystal's own electrons and holes change the coefficient by 10 μV/K or more up to 10¹⁹ per cm³ at 600 K and up to 10²⁰ at 900 K, and the second set's often at heavier doping and lower temperature too. Those values hang on the gap, and on giving electrons and holes the same relaxation time. r²SCAN usually makes a gap too narrow. HSE06 gives these bands a gap of 1.26 eV.", "The bands have a gap of 0.55 eV, against a gap of 0.56 eV without spin–orbit coupling.", "Within 0.3 eV of their bottom, the conduction bands have minima at a point near k = (0.18, 0.15, −0.32) (2 valleys). Here k is in the reciprocal axes of the conventional cell. Valleys with a barrier of under 15 meV between them count as one.", "The remaining notes are on the crystal's structure and ground state.", "Learned potentials relaxed some other structures of this formula and put them higher, and DFT didn't calculate them, so one may still be lower.", "At its size, the gap in r²SCAN is typically 20 to 40% too narrow, by our tests, and can be under half the real one."]}, "run_times": {"this_property": ["r²SCAN+SOC single point with band energies, 3 runs (15 atoms, 120 k-points): from 56 s (bands at 122 k-points) to 65 s (bands at 156 k-points) on 16 vCPUs (AMD EPYC), summing to 3.0 min.", "BoltzTraP2, band interpolation and Boltzmann transport (15 atoms, 10 bands, 394 irreducible k-points): 5 s on 4 vCPUs (AMD EPYC).", "BoltzTraP2, band interpolation and search for valleys (15 atoms, 10 bands, 394 irreducible k-points): 3 s on 4 vCPUs (AMD EPYC).", "Together these used 49 vCPU-minutes."]}}